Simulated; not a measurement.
{"formula": "CuRh2O4", "space_group": "Fd-3m", "property": "magnetocrystalline anisotropy and orbital moments", "method": {"name": "r²SCAN with spin–orbit coupling, by second variation with a local stand-in for r²SCAN's exchange–correlation kernel in the spins' response", "program": "dft", "known_error": "On 20 ferromagnetic metals in our tests, given their measured structures and orders, it had the measured easy direction for 15 and the anisotropy constant within a factor of two for 10, but another order can reverse its sign."}, "notes": ["These values belong to the calculated collinear order, which may well not be the real one, and another order would have others.", "The finest k-mesh has 216 points, with 94 empty bands and a smearing of 0.1 eV.", "By its cubic symmetry the crystal has no anisotropy of second order.", "The remaining notes are on the crystal's structure and ground state.", "A measured crystal that otherwise matches it is reported with a distortion to a lower symmetry, which the calculated one lacks.", "A real form can lie above another if it is made at high pressure or temperature. DFT can also misrank two forms, as r²SCAN puts rutile above anatase, and hcp Co above bcc.", "r²SCAN+U can choose the wrong magnetic order, or give one to a crystal that really has none."], "caution": "The crystal's structure or ground state is in some doubt; see the notes after the results.", "structure": {"origin_choice": 2, "cell": {"a": 8.531}, "sites": [["Cu", "8a", 0.125, 0.125, 0.125], ["Rh", "16d", 0.5, 0.5, 0.5], ["O", "32e", 0.2626, 0.2626, 0.2626]], "relaxed_in": "r²SCAN+U (U = 3 eV on Cu)", "starting_structure": "a calculated one from the Materials Project"}, "values": {"anisotropy_constant_MJ_per_m3": null}, "ground_state": {"method": "r²SCAN+U", "program": "dft", "energy_above_hull_meV_per_atom": 36, "magnetic_order": "ferromagnetic", "kind_of_order_is_decided_in_this_method": false}, "notes_on_the_results": {"notes": ["None of the figures below is given as a value, since it is an oxide or a halide that comes out as a metal, which is often false and then spoils the anisotropy.", "Spin–orbit coupling is added to the collinear state by second variation. In r²SCAN the spin moments within atomic spheres are Cu 0.35, Rh 0.14, O 0.07 μB. This calculation leaves out the U, so its moments and gap differ from the ground state's. The net spin moment gives μ₀M = 0.15 T.", "Orbital moments within atomic spheres, in second variation, with the spins along a, and positive where parallel to the atom's spin: Cu 0.034; Rh 0.028; O 0.004 μB.", "The remaining notes are on the crystal's structure and ground state.", "Another structure of this formula, one built by analogy with a form of NaRh₂O₄, in space group Pnma, lies 25 meV per atom below the crystal.", "The magnetic order is undecided, since the lowest states are too close to rank with confidence.", "The Cu and Rh ions lie on a symmetry axis and, by a rough count from the net moment, may have their d level partly filled, and no run started from a Jahn–Teller distortion that alternates from ion to ion. So r²SCAN+U could have missed a gap that needs such a distortion, or an order of the orbitals or charges.", "The crystal comes out as a metal with its U, which suits insulators: a U favours moments, and an order of charges or orbitals that would open a gap can be missed."]}, "run_times": {"this_property": ["r²SCAN single point with force-theorem magnetic anisotropy (14 atoms, 6×6×6 k-mesh, spin-polarised): 31 s on 4 vCPUs (AMD EPYC)."]}}